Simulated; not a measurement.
{"formula": "As2Se3", "space_group": "P-1", "property": "point defect", "of": {"defect": "O on Se's site", "site": ["Se", "2i", 0.2316, 0.3792, 0.2438]}, "method": {"name": "r²SCAN+rVV10 supercell at one k-point, searched from several starting structures in PBEsol, corrected for its size, and set against HSE06's band edges", "program": "VASP 6.6.1, with our DFT code for the band edges and the permittivity, and pydefect 0.10.1 for the correction"}, "notes": ["An electron that might trap itself beside it wasn't sought. Only the nearest neighbours are listed, so longer bonds may be left out.", "The remaining notes are on the crystal's structure and ground state.", "The gap in r²SCAN+rVV10 is typically 20 to 30% too narrow, by our tests."], "caution": "Some of these results are doubtful; see the notes after them.", "values": {"stable_charges": null, "transition_levels": null, "formation_energy_with_fermi_level_at_valence_band_top_eV": null, "formation_energy_with_fermi_level_in_mid_gap_eV": null}, "structure": {"cell": {"a": 6.063, "b": 9.103, "c": 10.547, "alpha": 102.12, "beta": 102.63, "gamma": 89.73}, "sites": [["As", "2i", 0.0573, 0.1292, 0.1643], ["As", "2i", 0.1786, 0.8173, 0.3373], ["As", "2i", 0.3925, 0.6878, 0.6667], ["As", "2i", 0.3942, 0.3701, 0.8275], ["Se", "2i", 0.0545, 0.2848, 0.8804], ["Se", "2i", 0.0854, 0.0779, 0.3829], ["Se", "2i", 0.2316, 0.3792, 0.2438], ["Se", "2i", 0.2604, 0.4275, 0.6104], ["Se", "2i", 0.3219, 0.7824, 0.8853], ["Se", "2i", 0.4955, 0.881, 0.2551]], "relaxed_in": "r²SCAN+rVV10", "starting_structure": "a guess, made by putting other elements into another crystal's structure, and relaxing or resizing it with learned potentials"}, "ground_state": {"method": "r²SCAN+rVV10", "program": "our DFT code", "energy_above_hull_meV_per_atom": 21, "magnetic_order": "none"}, "notes_on_the_results": {"notes": ["Charges from +2 to −2 were calculated, in a supercell of 60 atoms whose images lie 11.0 Å apart. There, at one mean-value k-point, away from Γ, VASP relaxed 20 defect structures with PBEsol, and then, with r²SCAN+rVV10, the best at each charge that the defect held. A relaxation stops, often at its first step in the second functional, once it is predicted to gain under 4 meV more in the first or 8 meV in the second, and that gain is counted. One that runs out of steps may have up to 50 meV left. The size correction (after Kumagai and Oba) uses a static permittivity of 7.2 to 10.2 by axis. Of three sites it is on the one that is lowest at a charge of 0, by 0.03 and 0.04 eV in PBEsol. Its other charges were started only there, and on another site its levels may differ. Of the six sites that Se has, only three were calculated.", "The band edges are HSE06's, by our DFT code, 1.9 eV apart. Aligned by the mean electrostatic potential, HSE06's valence-band top lies 0.22 eV below r²SCAN+rVV10's, and its conduction-band bottom 0.27 eV above r²SCAN+rVV10's, whose gap is 1.41 eV with the supercell's settings. Unless it is said below, a deep level stays put while those edges move, so its depth changes by that edge's shift.", "The defect's levels aren't settled, since at a charge of +1 and −2 the whole cell rearranged. Started from the same rearrangement, the perfect supercell gains nothing that matters in PBEsol, so the rearrangement is the defect's own, and reaches too far for this cell.", "The study goes on without counting those runs of the defect, so none of the numbers below is settled. That leaves no calculated state at a charge of +1, though one there may be stable. It may lie far lower, so any formation energy below may be far too high, and any charge beyond those that were calculated is a guess. The states that are counted give no level in the gap.", "At a charge of 0, it has 2 As at 1.83 Å, where Se had 2 As at 2.41 Å, and lies 0.7 Å off the site.", "Formation energy, not settled: 0.43 eV with the Fermi level in mid-gap (0.43 eV at the valence-band top and 0.43 eV at the conduction-band bottom), under the conditions of growth that favour the defect most, with chemical potentials, counted from the elements at 0 K, of −2.12 eV for O and −0.14 eV for Se, in equilibrium with solid As₂O₃ from the Materials Project.", "At a charge of +1 and −2 at least one starting structure didn't settle, or rearranged the whole cell, and is left out.", "These further numbers aren't settled. States at a charge of +1 and −2 aren't counted, since the whole cell rearranged. If they are counted, then by r²SCAN+rVV10's own states, at +2, +1, 0 and −2, (0/−2) lies 0.14 eV below the conduction-band bottom, and the uncounted state at a charge of +1 misses being stable by 2.05 eV.", "The remaining notes are on the crystal's structure and ground state.", "The crystal lies 21 meV per atom above another structure of this formula, a measured one (COD 9011471) in space group P2_1/c."], "on_the_method": {"known_error": "This sort of defect wasn't checked systematically, but donors' levels deeper than 0.1 eV were 0.4 eV from measured ones on average, and anion vacancies' 0.6 eV; formation energies were 0.5 eV off for Schottky and Frenkel pairs, nearly all in halides, and a like calculation of neutral oxygen vacancies was 0.8 eV off."}}, "run_times": {"this_property": ["Our DFT code, r²SCAN single point (20 atoms, 24 k-points): 25 s on 4 vCPUs (AMD EPYC).", "Our DFT code, r²SCAN single point (20 atoms, 72 k-points): 20 s on 16 vCPUs (AMD EPYC).", "Our DFT code, r²SCAN single point with band energies, 3 runs (20 atoms, 24 k-points): from 15 s (bands at 15 k-points) to 26 s (bands at 84 k-points) on 16 vCPUs (AMD EPYC), summing to 61 s.", "Our DFT code, HSE06 single point with band energies (20 atoms, 30 k-points, bands at 4 k-points): 6.8 min on 32 vCPUs (Intel Xeon).", "Our DFT code, r²SCAN single point with band energies (20 atoms, 45 k-points, bands at 4 k-points): 17 s on 16 vCPUs (Intel Xeon).", "Our DFT code, r²SCAN DFPT Γ-point phonons, permittivity and Born charges with their ground state (20 atoms, 36 k-points, further k-points of its own for the field's response): 4.5 min on 16 vCPUs (Intel Xeon).", "pydefect, finite-size charge corrections, 18 runs: 2 to 3 s each on 4 vCPUs (AMD EPYC), summing to 40 s.", "Its runs, timed or not, include those on the perfect crystal, and any on an element, but not those behind its hull of competing phases."]}}